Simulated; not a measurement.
{"material": "MgAu on Ge(001)", "family": "metallic compounds on silicon and germanium", "design": {"semiconductor": "Ge", "face": "(001)", "contact": "MgAu"}, "name": "MgAu on Ge(001)", "semiconductor": "Ge", "semiconductor_face": "(001)", "contact": "MgAu", "contact_structure": "relaxed from COD 1510230", "contact_space_group": "Pm-3m", "spin": "none, so any magnetic order is left out", "terminating_element": null, "segregated_element": null, "method": "Periodic cells of alternating semiconductor and contact, each with two interfaces and its own orientation of the contact, which takes the strain. The learned potential PET-MAD chose each cell's endings and arrangement. Our DFT code then relaxed all but the semiconductor's middle in r²SCAN (PAW, 480 eV). A barrier joins r²SCAN's Fermi level to the bulk's HSE06 band edges through the electrostatic potential in that middle, with spin–orbit coupling in the valence edge. It and the interface energy are means of the cell's two interfaces. The interface energy is against the bulk semiconductor and the strained contact, whose strain energy is the learned potential's, at the chemical potentials given, which are in the middle of any range that is left free, and against the pure element for any added atoms. That with no reservoir has each cell at the potentials that favour it least, of those that the two crystals allow. A relaxation has settled once its forces are under 0.12 eV/Å and the next step promises under 0.03 eV, or once they are under 0.35 eV/Å and two steps have gained under 0.03 eV.", "check_against_measurements": {"summary": "This method failed its comparison with measurements on such contacts. Against published barriers of 12 compound contacts on Si and Ge, half of them sputtered nitrides and most with one reading, it was 0.30 eV off (root mean square). The difference between two contacts was 0.36 eV off, which is worse than the 0.26 eV of predicting none, and had the right sign in only 7 of 18 pairs that differ by 0.2 eV or more. Three of the nitrides, including the worst miss, had an amorphous layer at the interface, which the calculation lacks, but it fails without them too. SiGe and interface energies are unchecked. So these values are this method's, and aren't known to be a real contact's.", "properties": {}}, "known_limit": "In the comparison with measurements, six of the seven contacts on Ge whose electron barriers were calculated under 0.35 eV measure 0.49 to 0.60 eV. So a low calculated electron barrier on Ge, or a high one for holes, is probably not a real contact's.", "notes": ["every interface is clean and at 0 K; the search lets the outer 3 to 4 Å of each crystal mix, which for a reactive metal can take up most or all of the contact, as that may be only 11 Å thick", "the search is short and can miss the lowest arrangement, and the barriers have no image lowering or band bending", "the k-mesh is shifted to leave out the zone's centre, so states at a band's very edge aren't sampled; a negative barrier means that the Fermi level lies in the band, and its size is rough", "VASP supplied the band edges' small steps from the k-mesh to the true extrema, and the spin–orbit shift"], "caution": "Some of these results are doubtful; see the notes after them.", "electron_barrier_eV": 0.54, "hole_barrier_eV": 0.11, "hse06_band_gap_eV": 0.65, "interface_energy_J_per_m2": 0.82, "interface_energy_with_no_reservoir_J_per_m2": 1.03, "values_are": "means over the cells", "cells_without_a_result": 0, "barrier_standard_error_eV": 0.07, "barrier_standard_error_is": "from the 0.14 eV by which such a contact's cells usually scatter", "chemical_potentials_against_the_elements_eV": {"Ge": 0.0, "Mg": -0.61, "Au": -0.61}, "cells": [{"contact_face": "(111)", "contact_strains_percent": [4.1, 0.2], "area_angstrom2": 96.6, "formula": "Au30Ge96Mg35", "electron_barrier_eV": 0.43, "hole_barrier_eV": 0.22, "interface_energy_J_per_m2": 0.8, "k_mesh": [4, 2, 1], "largest_force_eV_per_angstrom": 0.029, "relaxation_settled": true, "thickest_mixed_layer_angstrom": 0.0, "contact_atoms": 65, "contact_atoms_over_3.6_angstrom_from_the_semiconductors": 39, "structure_from_the_learned_potential": {"lattice_angstrom": [[-8.027, 0.0, 0.0], [-4.013, -12.04, 0.0], [-0.0, 1.192, 35.315]], "species": ["Au", "Au", "Au", "Au", "Au", "Mg", "Mg", "Mg", "Mg", "Mg", "Au", "Au", "Au", "Au", "Au", "Mg", "Mg", "Mg", "Mg", "Mg", "Ge", "Ge", "Ge", "Ge", "Ge", "Ge", "Ge", "Ge", "Ge", "Ge", "Ge", "Ge", "Ge", "Ge", "Ge", "Ge", "Ge", "Ge", "Ge", "Ge", "Ge", "Ge", "Ge", "Ge", "Ge", "Ge", "Ge", "Ge", "Ge", "Ge", "Ge", "Ge", "Ge", "Ge", "Ge", "Ge", "Ge", "Ge", "Ge", "Ge", "Ge", "Ge", "Ge", "Ge", "Ge", "Ge", "Ge", "Ge", "Ge", "Ge", "Ge", "Ge", "Ge", "Ge", "Ge", "Ge", "Ge", "Ge", "Ge", "Ge", "Ge", "Ge", "Ge", "Ge", "Ge", "Ge", "Ge", "Ge", "Ge", "Ge", "Ge", "Ge", "Ge", "Ge", "Ge", "Ge", "Ge", "Ge", "Ge", "Ge", "Ge", "Ge", "Ge", "Ge", "Ge", "Ge", "Ge", "Ge", "Ge", "Ge", "Ge", "Ge", "Ge", "Ge", "Ge", "Ge", "Mg", "Mg", "Mg", "Mg", "Mg", "Au", "Au", "Au", "Au", "Au", "Mg", "Mg", "Mg", "Mg", "Mg", "Au", "Au", "Au", "Au", "Au", "Mg", "Mg", "Mg", "Mg", "Mg", "Au", "Au", "Au", "Au", "Au", "Mg", "Mg", "Mg", "Mg", "Mg", "Au", "Au", "Au", "Au", "Au", "Mg", "Mg", "Mg", "Mg", "Mg"], "cartesian_positions_angstrom": [[-5.924, 0.016, -15.726], [-5.925, -9.48, -15.51], [-1.953, -2.583, -15.556], [-5.841, -4.793, -15.394], [-9.835, -7.26, -15.343], [-3.199, -0.001, -14.84], [-11.24, -9.703, -14.653], [-7.242, -2.347, -14.734], [-3.2, -4.901, -14.412], [-7.196, -7.147, -14.4], [-4.499, -2.288, -13.848], [-8.507, -9.752, -13.795], [-4.62, -12.058, -13.931], [-4.456, -7.418, -13.654], [-8.474, -4.636, -13.709], [-5.935, -0.017, -13.022], [-5.887, -9.578, -12.811], [-1.864, -2.47, -12.844], [-5.925, -4.269, -12.636], [-9.923, -7.752, -12.59], [-7.981, -6.096, -11.627], [-3.974, -5.9, -11.621], [-8.06, -10.702, -11.362], [-4.046, -1.346, -11.382], [-7.958, -1.284, -11.343], [-3.929, -10.737, -11.341], [-5.976, -6.065, -10.118], [-9.987, -5.951, -10.121], [-5.992, -1.922, -9.927], [-10.002, -10.11, -9.912], [-1.986, -1.872, -9.959], [-5.991, -10.161, -9.95], [-6.013, -4.045, -8.631], [-10.021, -7.977, -8.632], [-6.012, -8.051, -8.631], [-1.999, -3.972, -8.628], [-6.011, 0.001, -8.392], [-2.026, 0.002, -8.391], [-8.018, -4.005, -7.169], [-4.004, -8.024, -7.171], [-8.021, -8.02, -7.166], [-4.011, -4.01, -7.168], [-0.0, 0.001, -7.025], [-4.022, 0.002, -6.997], [-8.025, -6.012, -5.713], [-8.026, -2.032, -5.673], [-4.012, -6.018, -5.714], [-4.013, -2.041, -5.666], [-8.026, -9.994, -5.668], [-4.012, -10.001, -5.676], [-6.02, -10.033, -4.257], [-6.02, -6.02, -4.257], [-10.033, -10.033, -4.257], [-2.007, -6.02, -4.257], [-2.007, -2.007, -4.257], [-6.02, -2.007, -4.257], [-6.02, -8.027, -2.838], [-6.02, -4.013, -2.838], [-10.033, -8.027, -2.838], [-2.007, -4.013, -2.838], [-2.007, 0.0, -2.838], [-6.02, 0.0, -2.838], [-4.013, -12.04, -1.419], [-4.013, -8.027, -1.419], [-8.027, -12.04, -1.419], [-8.027, -8.027, -1.419], [-8.027, -4.013, -1.419], [-4.013, -4.013, -1.419], [-4.013, -10.033, 0.0], [-4.013, -6.02, 0.0], [-8.027, -10.033, 0.0], [-8.027, -6.02, 0.0], [-8.027, -2.007, 0.0], [-4.013, -2.007, 0.0], [-6.02, -2.007, 1.419], [-10.033, -10.033, 1.419], [-2.007, -2.007, 1.419], [-6.02, -10.033, 1.419], [-6.02, -6.02, 1.419], [-2.007, -6.02, 1.419], [-6.02, 0.0, 2.838], [-10.033, -8.027, 2.838], [-2.007, 0.0, 2.838], [-6.02, -8.027, 2.838], [-6.02, -4.013, 2.838], [-2.007, -4.013, 2.838], [-4.013, -4.013, 4.257], [-8.027, -12.04, 4.257], [-8.027, -4.013, 4.257], [-4.013, -12.04, 4.257], [-4.013, -8.027, 4.257], [-8.027, -8.027, 4.257], [-4.014, -2.012, 5.721], [-8.031, -10.029, 5.725], [-8.032, -2.013, 5.722], [-4.013, -10.03, 5.723], [-4.003, -6.02, 5.613], [-8.026, -6.019, 5.628], [-6.003, -6.022, 6.99], [-2.012, -6.018, 6.992], [-6.025, -2.042, 7.185], [-6.022, -10.01, 7.188], [-2.012, -1.968, 7.185], [-10.038, -10.082, 7.191], [-10.064, -7.959, 8.497], [-2.034, -4.081, 8.504], [-6.045, -4.135, 8.536], [-6.047, -7.912, 8.53], [-6.062, -0.066, 8.68], [-6.06, -11.994, 8.678], [-8.102, -4.729, 9.919], [-8.109, -7.319, 9.916], [-3.984, -4.664, 9.954], [-3.985, -7.363, 9.942], [-4.06, -11.978, 10.188], [-4.05, -0.118, 10.183], [-2.109, -1.765, 11.194], [-10.16, -10.314, 11.159], [-6.16, -8.496, 11.383], [-6.169, -3.559, 11.424], [-2.107, -6.012, 11.599], [-7.587, -1.393, 12.276], [-7.596, -10.65, 12.22], [-7.437, -6.027, 12.487], [-3.542, -8.316, 12.374], [-3.535, -3.739, 12.42], [-4.834, -1.128, 12.98], [-4.855, -10.931, 12.971], [-8.834, -8.372, 13.232], [-8.814, -3.689, 13.303], [-4.843, -6.03, 13.412], [-2.195, -1.256, 13.96], [-10.238, -10.814, 13.914], [-6.121, -8.605, 14.08], [-6.08, -3.449, 14.13], [-2.118, -6.052, 14.298], [-3.435, -8.453, 15.11], [-7.365, -6.023, 15.204], [-3.386, -3.635, 15.183], [-7.471, -1.174, 15.016], [-7.496, -10.89, 14.949], [-4.631, -6.031, 16.192], [-8.669, -3.633, 16.077], [-4.712, -1.233, 15.877], [-4.78, -10.852, 15.872], [-8.721, -8.41, 16.002], [-10.107, -10.859, 16.788], [-6.027, -8.44, 16.942], [-1.946, -6.022, 17.099], [-5.994, -3.615, 16.999], [-2.044, -1.225, 16.888], [-3.333, -8.469, 17.888], [-7.273, -6.03, 18.01], [-3.326, -3.61, 18.01], [-7.394, -1.21, 17.807], [-7.427, -10.849, 17.692], [-4.649, -1.208, 18.707], [-4.688, -10.858, 18.676], [-8.616, -8.427, 18.782], [-4.556, -5.997, 18.936], [-8.594, -3.666, 18.868]]}, "structure_relaxed_in_r2scan": {"lattice_angstrom": [[-8.027, 0.0, 0.0], [-4.013, -12.04, 0.0], [-0.02, 1.184, 35.325]], "species": ["Au", "Au", "Au", "Au", "Au", "Mg", "Mg", "Mg", "Mg", "Mg", "Au", "Au", "Au", "Au", "Au", "Mg", "Mg", "Mg", "Mg", "Mg", "Ge", "Ge", "Ge", "Ge", "Ge", "Ge", "Ge", "Ge", "Ge", "Ge", "Ge", "Ge", "Ge", "Ge", "Ge", "Ge", "Ge", "Ge", "Ge", "Ge", "Ge", "Ge", "Ge", "Ge", "Ge", "Ge", "Ge", "Ge", "Ge", "Ge", "Ge", "Ge", "Ge", "Ge", "Ge", "Ge", "Ge", "Ge", "Ge", "Ge", "Ge", "Ge", "Ge", "Ge", "Ge", "Ge", "Ge", "Ge", "Ge", "Ge", "Ge", "Ge", "Ge", "Ge", "Ge", "Ge", "Ge", "Ge", "Ge", "Ge", "Ge", "Ge", "Ge", "Ge", "Ge", "Ge", "Ge", "Ge", "Ge", "Ge", "Ge", "Ge", "Ge", "Ge", "Ge", "Ge", "Ge", "Ge", "Ge", "Ge", "Ge", "Ge", "Ge", "Ge", "Ge", "Ge", "Ge", "Ge", "Ge", "Ge", "Ge", "Ge", "Ge", "Ge", "Ge", "Ge", "Mg", "Mg", "Mg", "Mg", "Mg", "Au", "Au", "Au", "Au", "Au", "Mg", "Mg", "Mg", "Mg", "Mg", "Au", "Au", "Au", "Au", "Au", "Mg", "Mg", "Mg", "Mg", "Mg", "Au", "Au", "Au", "Au", "Au", "Mg", "Mg", "Mg", "Mg", "Mg", "Au", "Au", "Au", "Au", "Au", "Mg", "Mg", "Mg", "Mg", "Mg"], "cartesian_positions_angstrom": [[-5.937, 0.015, -15.716], [-5.936, -9.464, -15.529], [-1.978, -2.586, -15.587], [-5.84, -4.808, -15.395], [-9.843, -7.229, -15.354], [-3.168, 0.006, -14.847], [-11.233, -9.702, -14.669], [-7.241, -2.343, -14.756], [-3.194, -4.888, -14.408], [-7.197, -7.143, -14.392], [-4.494, -2.245, -13.856], [-8.478, -9.761, -13.791], [-4.594, -12.041, -13.89], [-4.439, -7.408, -13.65], [-8.461, -4.614, -13.692], [-5.913, -0.012, -13.026], [-5.861, -9.585, -12.83], [-1.861, -2.443, -12.875], [-5.908, -4.235, -12.64], [-9.907, -7.763, -12.602], [-7.989, -6.099, -11.618], [-3.985, -5.876, -11.61], [-8.062, -10.702, -11.328], [-4.038, -1.352, -11.344], [-7.966, -1.293, -11.322], [-3.938, -10.749, -11.316], [-5.983, -6.079, -10.103], [-9.995, -5.953, -10.106], [-5.993, -1.93, -9.906], [-10.006, -10.106, -9.893], [-1.989, -1.884, -9.928], [-6.0, -10.162, -9.927], [-6.019, -4.059, -8.62], [-10.032, -7.972, -8.618], [-6.029, -8.052, -8.605], [-2.013, -3.985, -8.602], [-6.019, -0.002, -8.389], [-2.03, -0.004, -8.383], [-8.024, -4.012, -7.164], [-4.011, -8.027, -7.165], [-8.035, -8.027, -7.156], [-4.02, -4.011, -7.158], [-0.004, -0.0, -7.02], [-4.028, -0.001, -6.995], [-8.025, -6.017, -5.711], [-8.026, -2.038, -5.676], [-4.013, -6.021, -5.713], [-4.016, -2.043, -5.667], [-8.03, -9.997, -5.667], [-4.013, -10.002, -5.677], [-6.02, -10.033, -4.257], [-6.02, -6.02, -4.257], [-10.033, -10.033, -4.257], [-2.007, -6.02, -4.257], [-2.007, -2.007, -4.257], [-6.02, -2.007, -4.257], [-6.02, -8.027, -2.838], [-6.02, -4.013, -2.838], [-10.033, -8.027, -2.838], [-2.007, -4.013, -2.838], [-2.007, 0.0, -2.838], [-6.02, 0.0, -2.838], [-4.013, -12.04, -1.419], [-4.013, -8.027, -1.419], [-8.027, -12.04, -1.419], [-8.027, -8.027, -1.419], [-8.027, -4.013, -1.419], [-4.013, -4.013, -1.419], [-4.013, -10.033, 0.0], [-4.013, -6.02, 0.0], [-8.027, -10.033, 0.0], [-8.027, -6.02, 0.0], [-8.027, -2.007, 0.0], [-4.013, -2.007, 0.0], [-6.02, -2.007, 1.419], [-10.033, -10.033, 1.419], [-2.007, -2.007, 1.419], [-6.02, -10.033, 1.419], [-6.02, -6.02, 1.419], [-2.007, -6.02, 1.419], [-6.02, 0.0, 2.838], [-10.033, -8.027, 2.838], [-2.007, 0.0, 2.838], [-6.02, -8.027, 2.838], [-6.02, -4.013, 2.838], [-2.007, -4.013, 2.838], [-4.013, -4.013, 4.257], [-8.027, -12.04, 4.257], [-8.027, -4.013, 4.257], [-4.013, -12.04, 4.257], [-4.013, -8.027, 4.257], [-8.027, -8.027, 4.257], [-4.007, -2.013, 5.714], [-8.028, -10.028, 5.719], [-8.029, -2.011, 5.718], [-4.004, -10.026, 5.714], [-4.001, -6.019, 5.611], [-8.023, -6.02, 5.625], [-6.001, -6.013, 6.988], [-2.006, -6.018, 6.99], [-6.014, -2.028, 7.161], [-6.011, -10.01, 7.164], [-2.008, -1.954, 7.176], [-10.033, -10.089, 7.179], [-10.059, -7.964, 8.477], [-2.034, -4.074, 8.484], [-6.04, -4.118, 8.512], [-6.04, -7.909, 8.509], [-6.057, -0.064, 8.67], [-6.057, -11.979, 8.664], [-8.093, -4.717, 9.901], [-8.101, -7.303, 9.895], [-3.987, -4.661, 9.921], [-3.979, -7.359, 9.906], [-4.053, -11.965, 10.18], [-4.04, -0.144, 10.174], [-2.121, -1.794, 11.201], [-10.166, -10.304, 11.172], [-6.179, -8.484, 11.402], [-6.166, -3.583, 11.453], [-2.119, -6.014, 11.6], [-7.595, -1.41, 12.256], [-7.607, -10.657, 12.218], [-7.449, -6.038, 12.457], [-3.564, -8.306, 12.366], [-3.533, -3.776, 12.433], [-4.836, -1.136, 12.976], [-4.848, -10.927, 12.959], [-8.837, -8.368, 13.243], [-8.808, -3.686, 13.32], [-4.862, -6.032, 13.415], [-2.188, -1.228, 13.96], [-10.227, -10.839, 13.923], [-6.104, -8.606, 14.1], [-6.047, -3.439, 14.163], [-2.091, -6.04, 14.286], [-3.427, -8.435, 15.106], [-7.381, -6.027, 15.198], [-3.38, -3.642, 15.183], [-7.47, -1.178, 15.01], [-7.494, -10.897, 14.956], [-4.646, -6.016, 16.195], [-8.68, -3.644, 16.082], [-4.7, -1.251, 15.88], [-4.749, -10.837, 15.859], [-8.739, -8.415, 15.994], [-10.098, -10.862, 16.805], [-6.029, -8.441, 16.947], [-1.96, -6.019, 17.088], [-6.003, -3.613, 17.007], [-2.041, -1.229, 16.888], [-3.317, -8.465, 17.904], [-7.31, -6.043, 18.03], [-3.344, -3.59, 18.016], [-7.388, -1.196, 17.808], [-7.413, -10.866, 17.697], [-4.662, -1.2, 18.715], [-4.678, -10.854, 18.693], [-8.631, -8.446, 18.791], [-4.564, -5.989, 18.936], [-8.604, -3.663, 18.879]]}}, {"contact_face": "(110)", "contact_strains_percent": [6.2, 0.2], "area_angstrom2": 96.6, "formula": "Au36Ge108Mg37", "electron_barrier_eV": 0.57, "hole_barrier_eV": 0.09, "interface_energy_J_per_m2": 0.79, "k_mesh": [6, 2, 1], "largest_force_eV_per_angstrom": 0.048, "relaxation_settled": true, "thickest_mixed_layer_angstrom": 0.0, "contact_atoms": 73, "contact_atoms_over_3.6_angstrom_from_the_semiconductors": 48, "structure_from_the_learned_potential": {"lattice_angstrom": [[4.013, 4.013, 0.0], [-12.04, 12.04, 0.0], [-0.75, 3.134, 39.759]], "species": ["Mg", "Mg", "Mg", "Mg", "Mg", "Mg", "Au", "Au", "Au", "Au", "Au", "Au", "Au", "Au", "Au", "Au", "Mg", "Mg", "Au", "Mg", "Mg", "Mg", "Au", "Mg", "Ge", "Ge", "Ge", "Ge", "Ge", "Ge", "Ge", "Ge", "Ge", "Ge", "Ge", "Ge", "Ge", "Ge", "Ge", "Ge", "Ge", "Ge", "Ge", "Ge", "Ge", "Ge", "Ge", "Ge", "Ge", "Ge", "Ge", "Ge", "Ge", "Ge", "Ge", "Ge", "Ge", "Ge", "Ge", "Ge", "Ge", "Ge", "Ge", "Ge", "Ge", "Ge", "Ge", "Ge", "Ge", "Ge", "Ge", "Ge", "Ge", "Ge", "Ge", "Ge", "Ge", "Ge", "Ge", "Ge", "Ge", "Ge", "Ge", "Ge", "Ge", "Ge", "Ge", "Ge", "Ge", "Ge", "Ge", "Ge", "Ge", "Ge", "Ge", "Ge", "Ge", "Ge", "Ge", "Ge", "Ge", "Ge", "Ge", "Ge", "Ge", "Ge", "Ge", "Ge", "Ge", "Ge", "Ge", "Ge", "Ge", "Ge", "Ge", "Ge", "Ge", "Ge", "Ge", "Ge", "Ge", "Ge", "Ge", "Ge", "Ge", "Ge", "Ge", "Ge", "Ge", "Ge", "Ge", "Ge", "Mg", "Au", "Au", "Mg", "Mg", "Mg", "Mg", "Mg", "Mg", "Au", "Au", "Au", "Au", "Au", "Au", "Mg", "Au", "Au", "Au", "Mg", "Au", "Mg", "Mg", "Mg", "Mg", "Au", "Au", "Au", "Au", "Au", "Au", "Mg", "Mg", "Mg", "Mg", "Mg", "Mg", "Au", "Au", "Au", "Au", "Au", "Au", "Mg", "Mg", "Mg", "Mg", "Mg", "Mg"], "cartesian_positions_angstrom": [[0.881, 4.684, -17.308], [-5.028, 10.851, -17.304], [-2.584, 5.215, -17.257], [-11.739, 12.091, -17.138], [-5.887, 5.925, -17.14], [-8.442, 11.656, -17.101], [-7.262, 9.13, -17.151], [-1.049, 2.585, -17.152], [-0.626, 7.199, -17.099], [-6.312, 13.596, -17.024], [-3.728, 7.79, -17.137], [-9.856, 14.149, -17.003], [-0.748, 4.994, -15.169], [-3.567, 10.508, -15.038], [-6.544, 11.186, -15.032], [2.439, 4.426, -15.024], [-5.505, 8.418, -15.117], [-2.802, 2.971, -15.006], [-4.205, 5.486, -14.978], [-8.056, 13.932, -14.903], [-8.71, 9.24, -14.731], [0.504, 2.427, -14.754], [-10.046, 11.906, -14.704], [-2.287, 7.662, -14.734], [-0.026, 0.039, -13.017], [-8.002, 11.89, -13.022], [-7.104, 7.89, -12.771], [-0.929, 4.137, -12.76], [-3.589, 4.164, -12.667], [-4.341, 7.997, -12.683], [-8.017, 14.004, -11.585], [-0.098, 2.043, -11.52], [-7.904, 9.957, -11.483], [-0.11, 6.077, -11.388], [-3.888, 10.021, -11.333], [-4.002, 6.077, -11.19], [1.988, 2.031, -10.12], [-5.99, 14.011, -10.104], [1.953, 5.953, -10.004], [-5.952, 10.125, -9.967], [-1.991, 6.112, -9.821], [-1.987, 9.969, -9.807], [-10.038, 12.04, -8.673], [2.008, 3.965, -8.574], [-2.001, 3.985, -8.559], [-6.002, 8.075, -8.538], [-6.025, 12.102, -8.539], [-1.991, 8.036, -8.352], [-8.006, 16.035, -7.168], [-8.06, 12.064, -7.158], [0.007, 3.974, -7.128], [-4.009, 12.088, -7.119], [-3.956, 4.002, -7.047], [-4.042, 8.048, -7.043], [-8.029, 10.07, -5.692], [-8.028, 14.051, -5.701], [-4.011, 6.024, -5.655], [-4.018, 10.077, -5.673], [0.003, 1.976, -5.698], [0.009, 5.984, -5.678], [-2.007, 10.033, -4.257], [-6.02, 10.033, -4.257], [2.007, 6.02, -4.257], [-2.007, 6.02, -4.257], [-6.02, 14.047, -4.257], [2.007, 2.007, -4.257], [-6.02, 8.027, -2.838], [-6.02, 12.04, -2.838], [-2.007, 4.013, -2.838], [-2.007, 8.027, -2.838], [-10.033, 12.04, -2.838], [2.007, 4.013, -2.838], [0.0, 8.027, -1.419], [-4.013, 8.027, -1.419], [4.013, 4.013, -1.419], [0.0, 4.013, -1.419], [-4.013, 12.04, -1.419], [-8.027, 12.04, -1.419], [-4.013, 6.02, 0.0], [-4.013, 10.033, 0.0], [0.0, 2.007, 0.0], [0.0, 6.02, 0.0], [-8.027, 10.033, 0.0], [-8.027, 14.047, 0.0], [2.007, 6.02, 1.419], [-2.007, 6.02, 1.419], [-6.02, 14.047, 1.419], [2.007, 2.007, 1.419], [-2.007, 10.033, 1.419], [-6.02, 10.033, 1.419], [-2.007, 4.013, 2.838], [-2.007, 8.027, 2.838], [-10.033, 12.04, 2.838], [2.007, 4.013, 2.838], [-6.02, 8.027, 2.838], [-6.02, 12.04, 2.838], [4.013, 4.013, 4.257], [0.0, 4.013, 4.257], [-4.013, 12.04, 4.257], [-8.027, 12.04, 4.257], [0.0, 8.027, 4.257], [-4.013, 8.027, 4.257], [-0.046, 2.002, 5.688], [-0.032, 6.021, 5.711], [-7.986, 10.04, 5.662], [-8.04, 14.058, 5.662], [-4.003, 6.015, 5.703], [-3.999, 10.019, 5.685], [-10.013, 10.095, 7.022], [1.98, 2.017, 7.072], [-5.994, 9.993, 7.118], [-1.998, 9.982, 7.124], [1.964, 6.012, 7.154], [-2.026, 6.022, 7.191], [-5.932, 12.109, 8.386], [-10.011, 12.066, 8.496], [1.935, 3.967, 8.555], [-6.033, 7.95, 8.559], [-2.046, 3.994, 8.618], [-2.032, 8.038, 8.658], [-7.888, 12.117, 9.822], [-8.047, 15.942, 9.904], [-8.064, 8.06, 9.963], [-4.085, 8.053, 10.076], [-0.048, 3.901, 10.076], [-0.016, 8.009, 10.122], [-7.44, 10.129, 11.257], [-4.81, 10.137, 11.358], [-7.736, 14.022, 11.413], [-0.262, 1.783, 11.451], [-4.012, 6.062, 11.578], [-0.036, 5.92, 11.559], [-9.776, 12.124, 11.943], [1.825, 5.558, 13.338], [-2.006, 6.018, 13.309], [-3.279, 8.489, 13.448], [-5.974, 13.312, 13.413], [-0.363, 3.76, 13.457], [-3.866, 3.888, 13.571], [-6.636, 8.742, 13.616], [-9.019, 14.859, 13.671], [-7.903, 11.159, 13.689], [-5.296, 6.361, 13.753], [0.739, 1.229, 13.768], [-4.665, 10.86, 13.82], [-2.043, 3.655, 15.66], [-1.562, 8.152, 15.764], [-9.737, 11.981, 15.65], [-7.495, 13.745, 15.77], [-4.894, 8.548, 15.8], [-8.408, 9.158, 15.815], [-0.104, 5.715, 15.806], [1.119, 3.224, 15.777], [-3.447, 6.1, 15.824], [-0.824, 1.029, 15.922], [-6.37, 11.201, 15.956], [-2.987, 10.669, 15.976], [-1.835, 5.909, 18.095], [1.541, 5.125, 18.123], [-5.151, 6.339, 18.047], [-8.046, 11.871, 18.1], [-4.689, 11.173, 18.192], [-11.215, 12.399, 18.107], [0.25, 7.826, 18.043], [-0.512, 3.214, 18.067], [-3.289, 8.456, 18.101], [-5.936, 13.798, 18.111], [-6.591, 9.036, 18.026], [-9.274, 14.489, 17.931], [-2.104, 3.492, 20.33], [1.219, 2.883, 20.319], [-1.56, 8.14, 20.242], [-8.168, 9.389, 20.268], [-5.006, 9.004, 20.301], [-7.676, 14.276, 20.297], [-0.134, 5.518, 20.338], [3.2, 4.91, 20.403], [-3.558, 6.132, 20.361], [-6.357, 11.549, 20.443], [-2.811, 10.808, 20.302], [-9.62, 12.228, 20.356]]}, "structure_relaxed_in_r2scan": {"lattice_angstrom": [[4.013, 4.013, 0.0], [-12.04, 12.04, 0.0], [-0.75, 3.312, 39.761]], "species": ["Mg", "Mg", "Mg", "Mg", "Mg", "Mg", "Au", "Au", "Au", "Au", "Au", "Au", "Au", "Au", "Au", "Au", "Mg", "Mg", "Au", "Mg", "Mg", "Mg", "Au", "Mg", "Ge", "Ge", "Ge", "Ge", "Ge", "Ge", "Ge", "Ge", "Ge", "Ge", "Ge", "Ge", "Ge", "Ge", "Ge", "Ge", "Ge", "Ge", "Ge", "Ge", "Ge", "Ge", "Ge", "Ge", "Ge", "Ge", "Ge", "Ge", "Ge", "Ge", "Ge", "Ge", "Ge", "Ge", "Ge", "Ge", "Ge", "Ge", "Ge", "Ge", "Ge", "Ge", "Ge", "Ge", "Ge", "Ge", "Ge", "Ge", "Ge", "Ge", "Ge", "Ge", "Ge", "Ge", "Ge", "Ge", "Ge", "Ge", "Ge", "Ge", "Ge", "Ge", "Ge", "Ge", "Ge", "Ge", "Ge", "Ge", "Ge", "Ge", "Ge", "Ge", "Ge", "Ge", "Ge", "Ge", "Ge", "Ge", "Ge", "Ge", "Ge", "Ge", "Ge", "Ge", "Ge", "Ge", "Ge", "Ge", "Ge", "Ge", "Ge", "Ge", "Ge", "Ge", "Ge", "Ge", "Ge", "Ge", "Ge", "Ge", "Ge", "Ge", "Ge", "Ge", "Ge", "Ge", "Ge", "Ge", "Mg", "Au", "Au", "Mg", "Mg", "Mg", "Mg", "Mg", "Mg", "Au", "Au", "Au", "Au", "Au", "Au", "Mg", "Au", "Au", "Au", "Mg", "Au", "Mg", "Mg", "Mg", "Mg", "Au", "Au", "Au", "Au", "Au", "Au", "Mg", "Mg", "Mg", "Mg", "Mg", "Mg", "Au", "Au", "Au", "Au", "Au", "Au", "Mg", "Mg", "Mg", "Mg", "Mg", "Mg"], "cartesian_positions_angstrom": [[0.839, 4.592, -17.205], [-4.951, 10.766, -17.196], [-2.665, 5.142, -17.238], [-11.676, 12.048, -17.132], [-5.857, 5.83, -17.108], [-8.433, 11.615, -17.052], [-7.238, 9.118, -17.13], [-1.088, 2.517, -17.109], [-0.614, 7.052, -17.074], [-6.285, 13.51, -17.101], [-3.821, 7.79, -17.247], [-9.807, 14.142, -17.014], [-0.934, 4.96, -15.09], [-3.436, 10.395, -14.906], [-6.496, 11.228, -14.948], [2.546, 4.377, -15.002], [-5.491, 8.397, -15.107], [-2.85, 2.795, -14.907], [-4.207, 5.291, -14.898], [-7.977, 13.913, -14.907], [-8.677, 9.262, -14.722], [0.532, 2.481, -14.726], [-10.069, 11.977, -14.692], [-2.416, 7.585, -14.788], [-0.012, 0.056, -12.944], [-8.057, 11.915, -12.986], [-7.11, 7.92, -12.717], [-0.925, 4.139, -12.674], [-3.52, 4.156, -12.576], [-4.433, 8.05, -12.63], [-8.02, 14.016, -11.545], [-0.089, 2.055, -11.46], [-7.925, 9.977, -11.446], [-0.091, 6.072, -11.336], [-3.923, 10.059, -11.301], [-4.011, 6.104, -11.174], [1.995, 2.045, -10.074], [-6.002, 14.027, -10.066], [1.959, 5.963, -9.955], [-5.969, 10.15, -9.931], [-2.001, 6.138, -9.804], [-2.003, 9.983, -9.801], [-10.037, 12.052, -8.644], [2.008, 3.976, -8.534], [-2.014, 4.008, -8.55], [-6.005, 8.084, -8.538], [-6.029, 12.117, -8.505], [-1.995, 8.057, -8.338], [-8.005, 16.048, -7.146], [-8.06, 12.074, -7.138], [-0.004, 3.992, -7.118], [-4.005, 12.09, -7.109], [-3.962, 4.018, -7.038], [-4.049, 8.056, -7.041], [-8.029, 10.071, -5.687], [-8.03, 14.06, -5.691], [-4.011, 6.035, -5.651], [-4.018, 10.079, -5.67], [0.002, 1.993, -5.692], [0.007, 5.999, -5.674], [-2.007, 10.033, -4.257], [-6.02, 10.033, -4.257], [2.007, 6.02, -4.257], [-2.007, 6.02, -4.257], [-6.02, 14.047, -4.257], [2.007, 2.007, -4.257], [-6.02, 8.027, -2.838], [-6.02, 12.04, -2.838], [-2.007, 4.013, -2.838], [-2.007, 8.027, -2.838], [-10.033, 12.04, -2.838], [2.007, 4.013, -2.838], [0.0, 8.027, -1.419], [-4.013, 8.027, -1.419], [4.013, 4.013, -1.419], [0.0, 4.013, -1.419], [-4.013, 12.04, -1.419], [-8.027, 12.04, -1.419], [-4.013, 6.02, 0.0], [-4.013, 10.033, 0.0], [0.0, 2.007, 0.0], [0.0, 6.02, 0.0], [-8.027, 10.033, 0.0], [-8.027, 14.047, 0.0], [2.007, 6.02, 1.419], [-2.007, 6.02, 1.419], [-6.02, 14.047, 1.419], [2.007, 2.007, 1.419], [-2.007, 10.033, 1.419], [-6.02, 10.033, 1.419], [-2.007, 4.013, 2.838], [-2.007, 8.027, 2.838], [-10.033, 12.04, 2.838], [2.007, 4.013, 2.838], [-6.02, 8.027, 2.838], [-6.02, 12.04, 2.838], [4.013, 4.013, 4.257], [0.0, 4.013, 4.257], [-4.013, 12.04, 4.257], [-8.027, 12.04, 4.257], [0.0, 8.027, 4.257], [-4.013, 8.027, 4.257], [-0.027, 2.001, 5.678], [-0.017, 6.021, 5.7], [-7.98, 10.04, 5.658], [-8.03, 14.057, 5.656], [-3.993, 6.015, 5.689], [-3.998, 10.018, 5.675], [-10.007, 10.091, 7.016], [1.996, 2.012, 7.062], [-5.989, 9.992, 7.111], [-1.989, 9.982, 7.093], [1.986, 6.014, 7.132], [-2.012, 6.019, 7.164], [-5.92, 12.104, 8.373], [-10.009, 12.062, 8.484], [1.955, 3.974, 8.521], [-6.011, 7.941, 8.528], [-2.02, 3.996, 8.584], [-2.006, 8.033, 8.612], [-7.882, 12.118, 9.794], [-8.042, 15.959, 9.89], [-8.036, 8.049, 9.927], [-4.045, 8.049, 10.033], [-0.023, 3.918, 10.044], [0.009, 8.002, 10.077], [-7.373, 10.11, 11.18], [-4.776, 10.125, 11.296], [-7.76, 14.022, 11.377], [-0.292, 1.807, 11.421], [-3.944, 6.049, 11.537], [-0.029, 5.924, 11.512], [-9.742, 12.051, 11.962], [1.843, 5.56, 13.301], [-1.977, 5.997, 13.32], [-3.287, 8.476, 13.438], [-6.177, 13.256, 13.51], [-0.353, 3.763, 13.487], [-3.828, 3.851, 13.573], [-6.687, 8.517, 13.473], [-9.056, 14.901, 13.603], [-7.942, 10.888, 13.64], [-5.252, 6.272, 13.706], [0.768, 1.244, 13.721], [-4.844, 10.765, 13.788], [-2.081, 3.612, 15.703], [-1.542, 8.156, 15.756], [-9.637, 12.061, 15.581], [-7.586, 14.039, 15.86], [-4.938, 8.532, 15.769], [-8.322, 9.088, 15.824], [-0.12, 5.692, 15.823], [1.086, 3.129, 15.823], [-3.434, 6.104, 15.817], [-0.837, 0.964, 15.892], [-6.449, 11.293, 15.943], [-3.006, 10.62, 15.912], [-1.837, 5.949, 18.089], [1.493, 5.094, 18.091], [-5.167, 6.445, 18.036], [-8.018, 11.959, 18.096], [-4.67, 11.219, 18.142], [-11.207, 12.412, 18.069], [0.227, 7.868, 18.065], [-0.571, 3.209, 18.114], [-3.25, 8.485, 18.095], [-5.883, 13.849, 18.084], [-6.58, 9.084, 18.042], [-9.295, 14.53, 18.022], [-2.152, 3.544, 20.424], [1.208, 2.85, 20.352], [-1.569, 8.21, 20.338], [-8.208, 9.515, 20.314], [-4.957, 9.063, 20.29], [-7.636, 14.306, 20.344], [-0.155, 5.557, 20.354], [3.164, 4.948, 20.391], [-3.573, 6.194, 20.364], [-6.358, 11.619, 20.419], [-2.797, 10.892, 20.308], [-9.586, 12.236, 20.348]]}}, {"contact_face": "(110)", "contact_strains_percent": [6.2, 0.2], "area_angstrom2": 96.6, "formula": "Au36Ge96Mg38", "electron_barrier_eV": 0.46, "hole_barrier_eV": 0.19, "interface_energy_J_per_m2": 0.77, "k_mesh": [4, 2, 1], "largest_force_eV_per_angstrom": 0.028, "relaxation_settled": true, "thickest_mixed_layer_angstrom": 0.0, "contact_atoms": 74, "contact_atoms_over_3.6_angstrom_from_the_semiconductors": 48, "structure_from_the_learned_potential": {"lattice_angstrom": [[8.027, 0.0, 0.0], [0.0, 12.04, 0.0], [1.998, -6.019, 37.157]], "species": ["Mg", "Mg", "Mg", "Mg", "Mg", "Au", "Au", "Au", "Mg", "Au", "Au", "Au", "Au", "Au", "Mg", "Mg", "Mg", "Au", "Au", "Au", "Au", "Mg", "Mg", "Mg", "Mg", "Ge", "Ge", "Ge", "Ge", "Ge", "Ge", "Ge", "Ge", "Ge", "Ge", "Ge", "Ge", "Ge", "Ge", "Ge", "Ge", "Ge", "Ge", "Ge", "Ge", "Ge", "Ge", "Ge", "Ge", "Ge", "Ge", "Ge", "Ge", "Ge", "Ge", "Ge", "Ge", "Ge", "Ge", "Ge", "Ge", "Ge", "Ge", "Ge", "Ge", "Ge", "Ge", "Ge", "Ge", "Ge", "Ge", "Ge", "Ge", "Ge", "Ge", "Ge", "Ge", "Ge", "Ge", "Ge", "Ge", "Ge", "Ge", "Ge", "Ge", "Ge", "Ge", "Ge", "Ge", "Ge", "Ge", "Ge", "Ge", "Ge", "Ge", "Ge", "Ge", "Ge", "Ge", "Ge", "Ge", "Ge", "Ge", "Ge", "Ge", "Ge", "Ge", "Ge", "Ge", "Ge", "Ge", "Ge", "Ge", "Ge", "Ge", "Ge", "Ge", "Ge", "Ge", "Ge", "Ge", "Mg", "Mg", "Mg", "Mg", "Au", "Au", "Au", "Au", "Mg", "Mg", "Mg", "Au", "Au", "Au", "Au", "Au", "Mg", "Au", "Au", "Au", "Mg", "Mg", "Mg", "Mg", "Mg", "Au", "Au", "Au", "Au", "Au", "Au", "Mg", "Mg", "Mg", "Mg", "Mg", "Mg", "Au", "Au", "Au", "Au", "Au", "Au", "Mg", "Mg", "Mg", "Mg", "Mg", "Mg"], "cartesian_positions_angstrom": [[2.638, 5.757, -14.674], [5.296, 9.776, -14.614], [5.374, 3.711, -14.534], [2.576, 11.893, -14.458], [7.961, 1.78, -14.598], [2.59, 2.891, -14.499], [5.306, 6.936, -14.396], [5.335, 0.592, -14.418], [7.966, 7.823, -14.256], [2.668, 8.541, -14.315], [0.078, 4.552, -14.334], [7.877, 11.041, -14.298], [3.984, 4.799, -12.517], [3.976, 10.776, -12.416], [3.974, 1.817, -12.389], [6.684, 5.659, -12.312], [1.306, 9.906, -12.287], [1.407, 6.485, -12.234], [6.702, 2.75, -12.25], [1.232, 0.93, -12.237], [6.618, 9.287, -12.164], [4.09, 7.762, -12.079], [1.354, 3.7, -11.997], [6.629, -0.012, -11.933], [7.918, 7.727, -10.377], [2.699, 6.041, -10.006], [5.423, 2.06, -10.02], [2.599, 1.938, -10.015], [2.705, 10.042, -9.97], [5.403, 6.06, -9.957], [5.357, 9.986, -9.947], [2.096, 3.998, -8.641], [5.964, 0.025, -8.633], [2.143, 8.039, -8.548], [5.881, 4.044, -8.583], [2.152, 12.019, -8.572], [5.872, 8.029, -8.448], [8.017, 4.018, -7.276], [0.025, 12.048, -7.262], [8.041, 8.039, -7.174], [3.981, 3.992, -7.044], [4.063, 0.02, -7.048], [3.978, 8.022, -6.927], [4.015, 2.005, -5.638], [4.007, 5.981, -5.623], [4.016, 10.069, -5.626], [0.002, 2.014, -5.764], [0.004, 6.001, -5.747], [0.003, 10.066, -5.738], [6.02, 10.033, -4.257], [6.02, 2.007, -4.257], [6.02, 6.02, -4.257], [2.007, 10.033, -4.257], [2.007, 2.007, -4.257], [2.007, 6.02, -4.257], [6.02, 12.04, -2.838], [6.02, 4.013, -2.838], [6.02, 8.027, -2.838], [2.007, 12.04, -2.838], [2.007, 4.013, -2.838], [2.007, 8.027, -2.838], [0.0, 8.027, -1.419], [0.0, 0.0, -1.419], [0.0, 4.013, -1.419], [4.013, 8.027, -1.419], [4.013, 0.0, -1.419], [4.013, 4.013, -1.419], [0.0, 10.033, 0.0], [0.0, 2.007, 0.0], [0.0, 6.02, 0.0], [4.013, 10.033, 0.0], [4.013, 2.007, 0.0], [4.013, 6.02, 0.0], [2.007, 6.02, 1.419], [2.007, 10.033, 1.419], [2.007, 2.007, 1.419], [6.02, 6.02, 1.419], [6.02, 10.033, 1.419], [6.02, 2.007, 1.419], [2.007, 8.027, 2.838], [2.007, 12.04, 2.838], [2.007, 4.013, 2.838], [6.02, 8.027, 2.838], [6.02, 12.04, 2.838], [6.02, 4.013, 2.838], [4.013, 4.013, 4.257], [4.013, 8.027, 4.257], [4.013, 0.0, 4.257], [8.027, 4.013, 4.257], [8.027, 8.027, 4.257], [8.027, 0.0, 4.257], [4.035, 6.012, 5.687], [4.047, 10.036, 5.678], [4.047, 2.01, 5.698], [7.98, 6.012, 5.675], [7.999, 10.044, 5.681], [7.994, 2.003, 5.698], [1.983, 5.97, 7.017], [2.011, 10.066, 7.023], [2.007, 2.001, 7.049], [6.022, 10.061, 7.185], [6.013, 5.991, 7.194], [6.02, 2.011, 7.227], [1.96, 8.014, 8.322], [1.96, 3.989, 8.458], [2.048, 0.011, 8.46], [6.023, 8.03, 8.615], [6.036, 12.037, 8.711], [6.0, 4.015, 8.728], [3.839, 8.013, 9.864], [0.138, 8.031, 9.961], [0.146, 12.006, 9.997], [3.85, 4.032, 10.01], [3.935, 0.01, 10.062], [0.087, 3.987, 10.07], [3.371, 6.049, 11.381], [3.334, 9.969, 11.371], [0.687, 10.03, 11.393], [0.67, 6.038, 11.427], [0.577, 1.924, 11.445], [3.393, 2.05, 11.449], [5.887, 7.726, 11.792], [4.598, 12.023, 13.366], [7.361, 3.698, 13.427], [2.061, 7.758, 13.506], [4.593, 9.28, 13.588], [7.403, 6.485, 13.652], [7.23, 0.931, 13.655], [4.679, 2.746, 13.673], [7.306, 9.899, 13.704], [4.659, 5.662, 13.734], [1.95, 1.811, 13.818], [1.95, 10.76, 13.855], [1.963, 4.8, 13.942], [5.859, 11.042, 15.714], [6.084, 4.557, 15.752], [0.648, 8.55, 15.739], [5.949, 7.819, 15.687], [3.288, 6.939, 15.82], [3.31, 0.586, 15.845], [0.57, 2.897, 15.92], [5.94, 1.782, 16.024], [0.55, 11.894, 15.884], [3.354, 3.711, 15.96], [3.284, 9.774, 16.049], [0.618, 5.764, 16.097], [2.022, 4.636, 18.273], [1.897, 10.948, 18.195], [7.277, 7.018, 18.179], [4.605, 2.952, 18.334], [7.332, 0.623, 18.265], [4.682, 8.591, 18.179], [7.312, 3.772, 18.244], [7.268, 9.83, 17.894], [4.697, 5.769, 17.98], [1.97, 1.763, 18.065], [4.617, 11.834, 18.206], [1.966, 7.788, 18.162], [0.673, 2.584, 20.405], [0.594, 8.981, 20.243], [5.916, 4.928, 20.384], [3.265, 1.004, 20.404], [6.041, 10.658, 20.305], [3.328, 6.646, 20.314], [5.983, 1.773, 20.424], [5.991, 7.784, 20.519], [3.261, 3.813, 20.688], [0.687, 11.798, 20.602], [3.302, 9.793, 20.336], [0.607, 5.813, 20.379]]}, "structure_relaxed_in_r2scan": {"lattice_angstrom": [[8.027, 0.0, 0.0], [0.0, 12.04, 0.0], [1.996, -6.017, 37.189]], "species": ["Mg", "Mg", "Mg", "Mg", "Mg", "Au", "Au", "Au", "Mg", "Au", "Au", "Au", "Au", "Au", "Mg", "Mg", "Mg", "Au", "Au", "Au", "Au", "Mg", "Mg", "Mg", "Mg", "Ge", "Ge", "Ge", "Ge", "Ge", "Ge", "Ge", "Ge", "Ge", "Ge", "Ge", "Ge", "Ge", "Ge", "Ge", "Ge", "Ge", "Ge", "Ge", "Ge", "Ge", "Ge", "Ge", "Ge", "Ge", "Ge", "Ge", "Ge", "Ge", "Ge", "Ge", "Ge", "Ge", "Ge", "Ge", "Ge", "Ge", "Ge", "Ge", "Ge", "Ge", "Ge", "Ge", "Ge", "Ge", "Ge", "Ge", "Ge", "Ge", "Ge", "Ge", "Ge", "Ge", "Ge", "Ge", "Ge", "Ge", "Ge", "Ge", "Ge", "Ge", "Ge", "Ge", "Ge", "Ge", "Ge", "Ge", "Ge", "Ge", "Ge", "Ge", "Ge", "Ge", "Ge", "Ge", "Ge", "Ge", "Ge", "Ge", "Ge", "Ge", "Ge", "Ge", "Ge", "Ge", "Ge", "Ge", "Ge", "Ge", "Ge", "Ge", "Ge", "Ge", "Ge", "Ge", "Ge", "Mg", "Mg", "Mg", "Mg", "Au", "Au", "Au", "Au", "Mg", "Mg", "Mg", "Au", "Au", "Au", "Au", "Au", "Mg", "Au", "Au", "Au", "Mg", "Mg", "Mg", "Mg", "Mg", "Au", "Au", "Au", "Au", "Au", "Au", "Mg", "Mg", "Mg", "Mg", "Mg", "Mg", "Au", "Au", "Au", "Au", "Au", "Au", "Mg", "Mg", "Mg", "Mg", "Mg", "Mg"], "cartesian_positions_angstrom": [[2.64, 5.77, -14.694], [5.294, 9.765, -14.642], [5.37, 3.716, -14.539], [2.58, 11.9, -14.458], [7.96, 1.792, -14.576], [2.573, 2.91, -14.506], [5.31, 6.925, -14.417], [5.349, 0.579, -14.438], [7.965, 7.822, -14.225], [2.66, 8.553, -14.347], [0.066, 4.585, -14.352], [7.886, 11.046, -14.301], [3.945, 4.784, -12.517], [4.005, 10.774, -12.43], [3.97, 1.808, -12.395], [6.659, 5.645, -12.302], [1.322, 9.909, -12.282], [1.419, 6.476, -12.242], [6.675, 2.764, -12.24], [1.242, 0.925, -12.22], [6.602, 9.297, -12.19], [4.08, 7.767, -12.124], [1.325, 3.696, -12.003], [6.647, 0.0, -11.937], [7.914, 7.739, -10.425], [2.713, 6.038, -9.98], [5.385, 2.06, -9.993], [2.626, 1.927, -9.992], [2.715, 10.024, -9.944], [5.382, 6.068, -9.929], [5.337, 9.986, -9.93], [2.106, 3.989, -8.624], [5.939, 0.021, -8.611], [2.164, 8.032, -8.52], [5.893, 4.039, -8.57], [2.132, 12.008, -8.561], [5.874, 8.032, -8.437], [8.023, 4.01, -7.257], [0.013, 12.048, -7.246], [8.046, 8.038, -7.154], [3.991, 3.99, -7.042], [4.041, 0.012, -7.043], [3.991, 8.016, -6.908], [4.014, 2.0, -5.638], [4.008, 5.972, -5.62], [4.016, 10.068, -5.624], [0.002, 2.009, -5.761], [0.003, 5.993, -5.743], [0.005, 10.071, -5.735], [6.02, 10.033, -4.257], [6.02, 2.007, -4.257], [6.02, 6.02, -4.257], [2.007, 10.033, -4.257], [2.007, 2.007, -4.257], [2.007, 6.02, -4.257], [6.02, 12.04, -2.838], [6.02, 4.013, -2.838], [6.02, 8.027, -2.838], [2.007, 12.04, -2.838], [2.007, 4.013, -2.838], [2.007, 8.027, -2.838], [0.0, 8.027, -1.419], [0.0, 0.0, -1.419], [0.0, 4.013, -1.419], [4.013, 8.027, -1.419], [4.013, 0.0, -1.419], [4.013, 4.013, -1.419], [0.0, 10.033, 0.0], [0.0, 2.007, 0.0], [0.0, 6.02, 0.0], [4.013, 10.033, 0.0], [4.013, 2.007, 0.0], [4.013, 6.02, 0.0], [2.007, 6.02, 1.419], [2.007, 10.033, 1.419], [2.007, 2.007, 1.419], [6.02, 6.02, 1.419], [6.02, 10.033, 1.419], [6.02, 2.007, 1.419], [2.007, 8.027, 2.838], [2.007, 12.04, 2.838], [2.007, 4.013, 2.838], [6.02, 8.027, 2.838], [6.02, 12.04, 2.838], [6.02, 4.013, 2.838], [4.013, 4.013, 4.257], [4.013, 8.027, 4.257], [4.013, 0.0, 4.257], [8.027, 4.013, 4.257], [8.027, 8.027, 4.257], [8.027, 0.0, 4.257], [4.04, 6.011, 5.682], [4.048, 10.035, 5.677], [4.046, 2.01, 5.696], [7.982, 6.012, 5.674], [7.998, 10.043, 5.676], [7.993, 2.004, 5.696], [1.99, 5.968, 7.013], [2.012, 10.068, 7.018], [2.007, 1.999, 7.046], [6.024, 10.073, 7.178], [6.015, 5.987, 7.19], [6.019, 2.007, 7.218], [1.973, 8.013, 8.305], [1.974, 3.991, 8.448], [2.027, 0.005, 8.449], [6.03, 8.036, 8.588], [6.023, 12.044, 8.692], [6.008, 4.009, 8.705], [3.846, 8.029, 9.85], [0.157, 8.03, 9.934], [0.127, 12.003, 9.98], [3.865, 4.039, 9.994], [3.911, 0.017, 10.035], [0.101, 3.987, 10.047], [3.357, 6.07, 11.349], [3.315, 9.979, 11.35], [0.695, 10.018, 11.364], [0.695, 6.039, 11.399], [0.607, 1.922, 11.414], [3.36, 2.057, 11.416], [5.89, 7.74, 11.838], [4.622, 12.039, 13.357], [7.331, 3.694, 13.423], [2.056, 7.764, 13.545], [4.581, 9.295, 13.609], [7.422, 6.475, 13.655], [7.247, 0.922, 13.637], [4.654, 2.764, 13.658], [7.326, 9.906, 13.699], [4.638, 5.647, 13.72], [1.948, 1.805, 13.818], [1.982, 10.768, 13.854], [1.922, 4.783, 13.935], [5.865, 11.047, 15.716], [6.072, 4.586, 15.769], [0.642, 8.558, 15.766], [5.946, 7.82, 15.642], [3.291, 6.926, 15.836], [3.326, 0.578, 15.859], [0.552, 2.912, 15.924], [5.94, 1.793, 15.992], [0.558, 11.898, 15.875], [3.35, 3.716, 15.955], [3.278, 9.765, 16.062], [0.619, 5.774, 16.108], [2.013, 4.623, 18.265], [1.897, 10.953, 18.193], [7.267, 7.023, 18.175], [4.603, 2.964, 18.341], [7.332, 0.626, 18.254], [4.693, 8.601, 18.189], [7.306, 3.779, 18.248], [7.269, 9.839, 17.918], [4.688, 5.774, 18.007], [1.97, 1.762, 18.053], [4.619, 11.83, 18.214], [1.968, 7.786, 18.17], [0.682, 2.592, 20.416], [0.592, 8.99, 20.262], [5.913, 4.937, 20.411], [3.257, 1.008, 20.429], [6.03, 10.647, 20.336], [3.323, 6.648, 20.348], [5.985, 1.77, 20.435], [5.989, 7.786, 20.552], [3.261, 3.823, 20.685], [0.678, 11.801, 20.596], [3.296, 9.799, 20.355], [0.609, 5.809, 20.392]]}}, {"contact_face": "(100)", "contact_strains_percent": [-3.0, -3.0], "area_angstrom2": 80.5, "formula": "Au33Ge95Mg40", "electron_barrier_eV": 0.71, "hole_barrier_eV": -0.06, "interface_energy_J_per_m2": 0.9, "k_mesh": [4, 4, 1], "largest_force_eV_per_angstrom": 0.042, "relaxation_settled": true, "thickest_mixed_layer_angstrom": 0.0, "contact_atoms": 73, "contact_atoms_over_3.6_angstrom_from_the_semiconductors": 56, "structure_from_the_learned_potential": {"lattice_angstrom": [[4.013, 8.027, 0.0], [-8.027, 4.013, 0.0], [-2.588, 0.223, 43.873]], "species": ["Au", "Au", "Au", "Au", "Au", "Au", "Au", "Au", "Mg", "Mg", "Mg", "Mg", "Mg", "Mg", "Mg", "Mg", "Ge", "Ge", "Ge", "Ge", "Ge", "Ge", "Ge", "Ge", "Ge", "Ge", "Ge", "Ge", "Ge", "Ge", "Ge", "Ge", "Ge", "Ge", "Ge", "Ge", "Ge", "Ge", "Ge", "Ge", "Ge", "Ge", "Ge", "Ge", "Ge", "Ge", "Ge", "Ge", "Ge", "Ge", "Ge", "Ge", "Ge", "Ge", "Ge", "Ge", "Ge", "Ge", "Ge", "Ge", "Ge", "Ge", "Ge", "Ge", "Ge", "Ge", "Ge", "Ge", "Ge", "Ge", "Ge", "Ge", "Ge", "Ge", "Ge", "Ge", "Ge", "Ge", "Ge", "Ge", "Ge", "Ge", "Ge", "Ge", "Ge", "Ge", "Ge", "Ge", "Ge", "Ge", "Ge", "Ge", "Ge", "Ge", "Ge", "Ge", "Ge", "Ge", "Ge", "Ge", "Ge", "Ge", "Ge", "Ge", "Ge", "Ge", "Ge", "Ge", "Ge", "Ge", "Ge", "Au", "Mg", "Mg", "Mg", "Mg", "Mg", "Mg", "Mg", "Mg", "Au", "Au", "Au", "Au", "Au", "Au", "Au", "Au", "Mg", "Mg", "Mg", "Mg", "Mg", "Mg", "Mg", "Mg", "Au", "Au", "Au", "Au", "Au", "Au", "Au", "Au", "Mg", "Mg", "Mg", "Mg", "Mg", "Mg", "Mg", "Mg", "Au", "Au", "Au", "Au", "Au", "Au", "Au", "Au", "Mg", "Mg", "Mg", "Mg", "Mg", "Mg", "Mg", "Mg"], "cartesian_positions_angstrom": [[-1.971, 2.003, -16.76], [-3.978, 8.019, -16.714], [-2.912, 5.222, -16.666], [2.987, 6.809, -16.671], [-1.083, 9.079, -16.615], [1.161, 2.94, -16.603], [0.03, 6.026, -16.608], [-5.984, 4.006, -16.537], [-1.042, 3.985, -15.2], [1.127, 8.047, -15.187], [0.01, 1.015, -15.103], [-3.954, 2.984, -15.106], [-3.114, 10.079, -14.885], [-4.833, 5.957, -14.867], [1.855, 4.82, -14.73], [-1.773, 7.224, -14.703], [-3.99, 8.037, -13.116], [3.2, 7.995, -12.806], [-3.177, 4.064, -12.806], [-0.502, 4.058, -12.672], [0.515, 7.998, -12.672], [-4.09, 9.988, -11.515], [-3.911, 6.086, -11.513], [-3.864, 2.071, -11.394], [-0.13, 1.964, -11.392], [0.01, 6.029, -11.274], [-6.01, 5.982, -10.114], [-1.998, 10.085, -10.114], [2.039, 5.922, -9.909], [-2.019, 6.132, -9.905], [-1.997, 2.013, -9.81], [-6.014, 4.02, -8.616], [-6.012, 7.926, -8.546], [-2.004, 8.141, -8.545], [2.018, 7.973, -8.499], [-2.008, 4.079, -8.498], [-7.996, 4.006, -7.12], [-4.034, 4.03, -7.119], [-4.01, 8.03, -7.114], [-0.002, 8.037, -7.1], [0.012, 4.012, -7.1], [0.002, 10.048, -5.684], [-4.012, 6.027, -5.683], [-4.013, 10.033, -5.684], [-0.0, 2.0, -5.684], [0.0, 6.024, -5.68], [2.007, 6.02, -4.257], [-2.007, 2.007, -4.257], [-2.007, 6.02, -4.257], [-2.007, 10.033, -4.257], [-6.02, 6.02, -4.257], [2.007, 8.027, -2.838], [-2.007, 4.013, -2.838], [-2.007, 8.027, -2.838], [-6.02, 4.013, -2.838], [-6.02, 8.027, -2.838], [-4.013, 8.027, -1.419], [0.0, 0.0, -1.419], [0.0, 4.013, -1.419], [0.0, 8.027, -1.419], [-4.013, 4.013, -1.419], [-4.013, 10.033, 0.0], [0.0, 2.007, 0.0], [0.0, 6.02, 0.0], [0.0, 10.033, 0.0], [-4.013, 6.02, 0.0], [-2.007, 6.02, 1.419], [-2.007, 10.033, 1.419], [-6.02, 6.02, 1.419], [2.007, 6.02, 1.419], [-2.007, 2.007, 1.419], [-2.007, 8.027, 2.838], [-6.02, 4.013, 2.838], [-6.02, 8.027, 2.838], [2.007, 8.027, 2.838], [-2.007, 4.013, 2.838], [0.0, 4.013, 4.257], [0.0, 8.027, 4.257], [-4.013, 4.013, 4.257], [-4.013, 8.027, 4.257], [0.0, 0.0, 4.257], [-0.006, 6.019, 5.688], [-0.0, 10.031, 5.68], [-4.011, 6.018, 5.68], [-4.029, 10.035, 5.682], [0.011, 2.007, 5.687], [-2.018, 10.014, 7.091], [-2.002, 2.017, 7.101], [-2.015, 6.008, 7.117], [-6.005, 6.044, 7.118], [1.993, 6.0, 7.124], [-5.951, 4.007, 8.484], [1.952, 8.03, 8.502], [-2.126, 8.014, 8.537], [-1.924, 4.009, 8.564], [-6.023, 8.027, 8.612], [-3.99, 12.022, 9.798], [-0.118, 8.011, 9.886], [-3.936, 4.03, 9.936], [0.04, 4.022, 10.102], [-4.065, 8.03, 10.116], [-0.033, 10.018, 11.299], [0.098, 1.86, 11.377], [-4.034, 10.17, 11.398], [-0.048, 6.123, 11.474], [-4.015, 5.938, 11.528], [-2.027, 1.268, 12.533], [-1.984, 10.518, 12.763], [1.988, 6.72, 12.806], [-6.003, 5.256, 12.931], [-2.026, 6.058, 13.038], [-1.713, 3.533, 13.686], [-1.664, 8.312, 14.796], [0.422, 2.236, 15.022], [-4.614, 7.09, 15.072], [-2.532, 1.271, 15.24], [-0.514, 5.297, 15.285], [-6.572, 3.272, 15.241], [2.428, 6.26, 15.364], [-3.548, 4.221, 15.414], [-3.546, 9.118, 16.693], [1.487, 4.116, 16.757], [0.284, 7.377, 16.761], [-0.627, 10.162, 16.804], [-0.5, 0.303, 16.825], [-2.584, 6.324, 16.92], [-5.585, 5.241, 16.943], [-1.435, 3.21, 16.969], [0.487, 2.227, 18.688], [-2.577, 11.209, 18.57], [-3.542, 4.211, 18.567], [1.447, 9.243, 18.589], [2.431, 6.247, 18.493], [-4.579, 7.265, 18.646], [-1.596, 8.265, 18.675], [-0.528, 5.276, 18.57], [1.452, 4.294, 20.309], [-5.521, 5.188, 20.309], [-2.562, 6.211, 20.326], [-1.559, 3.241, 20.316], [3.449, 8.205, 20.258], [-3.612, 9.288, 20.323], [-0.54, 10.27, 20.296], [0.458, 7.244, 20.296], [0.459, 2.206, 21.996], [-2.542, 11.267, 22.046], [-3.552, 4.206, 22.071], [1.445, 9.239, 22.033], [2.448, 6.268, 22.057], [-4.557, 7.251, 22.022], [-1.559, 8.269, 22.031], [-0.566, 5.23, 22.038], [1.45, 4.221, 23.693], [-5.544, 5.265, 23.76], [-2.555, 6.247, 23.75], [-1.547, 3.164, 23.774], [3.468, 8.256, 23.768], [-3.55, 9.3, 23.765], [-0.546, 10.245, 23.846], [0.417, 7.224, 23.771], [0.474, 2.21, 25.464], [-2.559, 11.315, 25.502], [-3.527, 4.25, 25.472], [1.466, 9.189, 25.508], [2.447, 6.251, 25.456], [-4.537, 7.302, 25.44], [-1.584, 8.232, 25.48], [-0.579, 5.175, 25.447]]}, "structure_relaxed_in_r2scan": {"lattice_angstrom": [[4.013, 8.027, 0.0], [-8.027, 4.013, 0.0], [-2.598, 0.224, 43.868]], "species": ["Au", "Au", "Au", "Au", "Au", "Au", "Au", "Au", "Mg", "Mg", "Mg", "Mg", "Mg", "Mg", "Mg", "Mg", "Ge", "Ge", "Ge", "Ge", "Ge", "Ge", "Ge", "Ge", "Ge", "Ge", "Ge", "Ge", "Ge", "Ge", "Ge", "Ge", "Ge", "Ge", "Ge", "Ge", "Ge", "Ge", "Ge", "Ge", "Ge", "Ge", "Ge", "Ge", "Ge", "Ge", "Ge", "Ge", "Ge", "Ge", "Ge", "Ge", "Ge", "Ge", "Ge", "Ge", "Ge", "Ge", "Ge", "Ge", "Ge", "Ge", "Ge", "Ge", "Ge", "Ge", "Ge", "Ge", "Ge", "Ge", "Ge", "Ge", "Ge", "Ge", "Ge", "Ge", "Ge", "Ge", "Ge", "Ge", "Ge", "Ge", "Ge", "Ge", "Ge", "Ge", "Ge", "Ge", "Ge", "Ge", "Ge", "Ge", "Ge", "Ge", "Ge", "Ge", "Ge", "Ge", "Ge", "Ge", "Ge", "Ge", "Ge", "Ge", "Ge", "Ge", "Ge", "Ge", "Ge", "Ge", "Ge", "Au", "Mg", "Mg", "Mg", "Mg", "Mg", "Mg", "Mg", "Mg", "Au", "Au", "Au", "Au", "Au", "Au", "Au", "Au", "Mg", "Mg", "Mg", "Mg", "Mg", "Mg", "Mg", "Mg", "Au", "Au", "Au", "Au", "Au", "Au", "Au", "Au", "Mg", "Mg", "Mg", "Mg", "Mg", "Mg", "Mg", "Mg", "Au", "Au", "Au", "Au", "Au", "Au", "Au", "Au", "Mg", "Mg", "Mg", "Mg", "Mg", "Mg", "Mg", "Mg"], "cartesian_positions_angstrom": [[-1.971, 2.006, -16.747], [-3.97, 8.018, -16.715], [-2.918, 5.26, -16.634], [2.987, 6.773, -16.635], [-1.066, 9.086, -16.626], [1.135, 2.943, -16.615], [0.039, 6.014, -16.589], [-5.981, 4.013, -16.524], [-1.067, 3.98, -15.156], [1.14, 8.053, -15.146], [0.012, 1.014, -15.075], [-3.957, 2.987, -15.081], [-3.094, 10.083, -14.84], [-4.855, 5.954, -14.826], [1.834, 4.809, -14.688], [-1.756, 7.229, -14.678], [-3.983, 8.032, -13.075], [3.186, 8.005, -12.774], [-3.172, 4.031, -12.769], [-0.495, 4.052, -12.632], [0.496, 7.995, -12.634], [-4.092, 10.003, -11.49], [-3.923, 6.052, -11.493], [-3.879, 2.057, -11.363], [-0.126, 1.962, -11.368], [0.006, 6.022, -11.254], [-6.014, 5.978, -10.087], [-2.004, 10.081, -10.083], [2.033, 5.924, -9.9], [-2.022, 6.118, -9.901], [-2.002, 2.007, -9.803], [-6.016, 4.017, -8.594], [-6.011, 7.933, -8.537], [-2.01, 8.122, -8.537], [2.018, 7.971, -8.495], [-2.011, 4.07, -8.496], [-8.002, 4.005, -7.113], [-4.032, 4.025, -7.112], [-4.011, 8.028, -7.106], [-0.004, 8.033, -7.1], [0.01, 4.01, -7.1], [0.002, 10.042, -5.684], [-4.012, 6.024, -5.68], [-4.014, 10.032, -5.681], [-0.001, 2.0, -5.684], [0.0, 6.021, -5.681], [2.007, 6.02, -4.257], [-2.007, 2.007, -4.257], [-2.007, 6.02, -4.257], [-2.007, 10.033, -4.257], [-6.02, 6.02, -4.257], [2.007, 8.027, -2.838], [-2.007, 4.013, -2.838], [-2.007, 8.027, -2.838], [-6.02, 4.013, -2.838], [-6.02, 8.027, -2.838], [-4.013, 8.027, -1.419], [0.0, 0.0, -1.419], [0.0, 4.013, -1.419], [0.0, 8.027, -1.419], [-4.013, 4.013, -1.419], [-4.013, 10.033, 0.0], [0.0, 2.007, 0.0], [0.0, 6.02, 0.0], [0.0, 10.033, 0.0], [-4.013, 6.02, 0.0], [-2.007, 6.02, 1.419], [-2.007, 10.033, 1.419], [-6.02, 6.02, 1.419], [2.007, 6.02, 1.419], [-2.007, 2.007, 1.419], [-2.007, 8.027, 2.838], [-6.02, 4.013, 2.838], [-6.02, 8.027, 2.838], [2.007, 8.027, 2.838], [-2.007, 4.013, 2.838], [0.0, 4.013, 4.257], [0.0, 8.027, 4.257], [-4.013, 4.013, 4.257], [-4.013, 8.027, 4.257], [0.0, 0.0, 4.257], [0.0, 6.019, 5.684], [0.005, 10.031, 5.678], [-4.003, 6.017, 5.675], [-4.021, 10.036, 5.681], [0.014, 2.009, 5.683], [-2.009, 10.017, 7.088], [-1.996, 2.021, 7.097], [-2.006, 6.008, 7.108], [-5.996, 6.04, 7.105], [2.002, 6.006, 7.117], [-5.943, 4.012, 8.477], [1.97, 8.038, 8.496], [-2.104, 8.013, 8.525], [-1.923, 4.013, 8.554], [-6.004, 8.023, 8.582], [-3.974, 12.018, 9.788], [-0.095, 8.014, 9.871], [-3.931, 4.033, 9.932], [0.062, 4.016, 10.062], [-4.05, 8.022, 10.09], [-0.034, 10.026, 11.282], [0.12, 1.866, 11.348], [-4.01, 10.161, 11.367], [0.012, 6.108, 11.42], [-3.999, 5.936, 11.523], [-2.008, 1.272, 12.478], [-1.975, 10.495, 12.742], [2.024, 6.725, 12.759], [-6.004, 5.25, 12.923], [-1.954, 6.082, 12.973], [-1.745, 3.545, 13.594], [-1.669, 8.308, 14.811], [0.409, 2.24, 15.029], [-4.656, 7.13, 15.085], [-2.522, 1.251, 15.204], [-0.554, 5.297, 15.269], [-6.576, 3.265, 15.215], [2.418, 6.253, 15.319], [-3.554, 4.234, 15.362], [-3.564, 9.162, 16.735], [1.441, 4.139, 16.766], [0.275, 7.37, 16.755], [-0.586, 10.189, 16.795], [-0.493, 0.28, 16.809], [-2.634, 6.335, 16.912], [-5.552, 5.216, 16.97], [-1.47, 3.208, 16.996], [0.483, 2.22, 18.657], [-2.584, 11.206, 18.563], [-3.542, 4.217, 18.577], [1.448, 9.233, 18.579], [2.428, 6.242, 18.484], [-4.601, 7.273, 18.638], [-1.592, 8.266, 18.649], [-0.541, 5.286, 18.556], [1.439, 4.282, 20.302], [-5.543, 5.194, 20.304], [-2.567, 6.224, 20.293], [-1.557, 3.243, 20.295], [3.44, 8.214, 20.232], [-3.597, 9.274, 20.309], [-0.545, 10.266, 20.275], [0.466, 7.237, 20.291], [0.449, 2.207, 21.997], [-2.542, 11.26, 22.052], [-3.56, 4.215, 22.074], [1.439, 9.247, 22.035], [2.457, 6.263, 22.05], [-4.558, 7.247, 22.025], [-1.56, 8.267, 22.036], [-0.576, 5.234, 22.038], [1.451, 4.227, 23.716], [-5.569, 5.257, 23.776], [-2.552, 6.25, 23.772], [-1.559, 3.18, 23.787], [3.46, 8.257, 23.784], [-3.552, 9.292, 23.794], [-0.549, 10.244, 23.888], [0.425, 7.24, 23.778], [0.462, 2.211, 25.475], [-2.565, 11.321, 25.517], [-3.546, 4.258, 25.486], [1.46, 9.187, 25.522], [2.441, 6.257, 25.464], [-4.533, 7.292, 25.446], [-1.579, 8.226, 25.497], [-0.584, 5.179, 25.449]]}}], "notes_on_the_results": {"notes": ["at hole barriers under 0.02 eV the Fermi level is inside r²SCAN's own valence band, whose holes may hold the barrier up", "the search could add or remove atoms at the chemical potentials given, as if from a reservoir, and the interface energy includes what that gained; had the two crystals been their only source, with pure elements left over, the same cells would give 1.03 J/m², or less if those elements reacted in turn"]}, "run_times": ["structure search with the learned potential PET-MAD, 4 runs (161 to 181 atoms): 408 to 819 s each on 16 vCPUs (AMD EPYC, Intel Xeon).", "r²SCAN relaxation in our DFT code, 4 runs (161 to 181 atoms): 199 to 390 s each on 16 vCPUs (AMD EPYC, Intel Xeon).", "r²SCAN single point in our DFT code (161 atoms): 649 s on 16 vCPUs (AMD EPYC).", "r²SCAN single point in our DFT code, 2 runs (168 to 181 atoms): 231 to 239 s each on 60 vCPUs (Intel Xeon).", "r²SCAN single point in our DFT code (170 atoms): 243 s on 16 vCPUs (AMD EPYC)."]}